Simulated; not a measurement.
{"formula": "C18H13ClN2O", "space_group": "P-1", "property": "Bader charges", "method": {"name": "r²SCAN+rVV10, with Bader's analysis of the density", "program": "our DFT code", "known_error": "In our tests on over 100 crystals, our DFT code's and VASP's mean charges of an element differed by 0.01 e in the median, and by about 0.3 e at most, in perchlorates, where our DFT code's match a calculation with all the electrons."}, "notes": ["Sites are numbered by element in the order of the structure's list, and are given only where an element's atoms differ by 0.05 e or more.", "A Bader charge is not an oxidation state: in a salt it's usually smaller, and in an alloy it also counts how the atoms share the space.", "Our own script averages the atoms' charges, and gives any maximum of the density on a bond between two like atoms of a non-metal or metalloid to those atoms."], "caution": "The crystal's structure or ground state is in some doubt; see the notes after the results.", "values": {"mean_charges_e": {"C": 0.17, "H": 0.07, "O": -1.18, "N": -1.26, "Cl": -0.26}, "charges_of_unlike_sites_e": {"C1": 0.81, "C2": -0.04, "C3": 0.02, "C4": 0.02, "C5": 0.03, "C6": -0.03, "C7": -0.03, "C8": 1.01, "C9": 0.96, "C10": -0.01, "C11": 0.02, "C12": -0.04, "C13": 0.47, "C14": -0.02, "C15": -0.03, "C16": -0.03, "C17": -0.03, "C18": -0.01, "H1": 0.08, "H2": 0.05, "H3": 0.08, "H4": 0.08, "H5": 0.02, "H6": 0.05, "H7": 0.12, "H8": 0.12, "H9": 0.06, "H10": 0.04, "H11": 0.07, "H12": 0.09, "H13": 0.04}, "mean_basin_volumes_Å3": {"C": 10.0, "H": 6.5, "O": 16.0, "N": 18.9, "Cl": 31.6}}, "structure": {"cell": {"a": 3.765, "b": 11.486, "c": 16.423, "alpha": 86.15, "beta": 85.59, "gamma": 87.95}, "sites": [["C", "2i", 0.0304, 0.4121, 0.2348], ["C", "2i", 0.0346, 0.331, 0.095], ["C", "2i", 0.0416, 0.257, 0.9551], ["C", "2i", 0.0733, 0.9005, 0.1606], ["C", "2i", 0.1045, 0.201, 0.8146], ["C", "2i", 0.1243, 0.3387, 0.0136], ["C", "2i", 0.1419, 0.8457, 0.0224], ["C", "2i", 0.1504, 0.4197, 0.1452], ["C", "2i", 0.1547, 0.5073, 0.2771], ["C", "2i", 0.1614, 0.279, 0.8727], ["C", "2i", 0.1984, 0.9246, 0.0795], ["C", "2i", 0.2613, 0.6288, 0.587], ["C", "2i", 0.2732, 0.6999, 0.6534], ["C", "2i", 0.3133, 0.181, 0.5889], ["C", "2i", 0.3944, 0.6685, 0.5099], ["C", "2i", 0.4265, 0.8099, 0.6389], ["C", "2i", 0.443, 0.1511, 0.4388], ["C", "2i", 0.4566, 0.2211, 0.5047], ["H", "2i", 0.1236, 0.7381, 0.8744], ["H", "2i", 0.132, 0.2475, 0.6151], ["H", "2i", 0.1516, 0.5428, 0.5958], ["H", "2i", 0.2008, 0.2186, 0.7514], ["H", "2i", 0.1721, 0.0997, 0.5891], ["H", "2i", 0.2381, 0.8644, 0.9591], ["H", "2i", 0.2803, 0.4127, 0.9889], ["H", "2i", 0.3097, 0.3569, 0.8548], ["H", "2i", 0.337, 1.0044, 0.0623], ["H", "2i", 0.3233, 0.0662, 0.4484], ["H", "2i", 0.3841, 0.6136, 0.4588], ["H", "2i", 0.4358, 0.863, 0.6906], ["H", "2i", 0.5287, 0.1667, 0.63], ["O", "2i", 0.3447, 0.5001, 0.1197], ["N", "2i", 0.1513, 0.6748, 0.7339], ["N", "2i", 0.2614, 0.5835, 0.3099], ["Cl", "2i", 0.1432, 1.0012, 0.2315]], "relaxed_in": "r²SCAN+rVV10", "starting_structure": "a measured one from the Crystallography Open Database"}, "ground_state": {"method": "r²SCAN+rVV10", "program": "our DFT code", "energy_above_hull_meV_per_atom": 294, "magnetic_order": "none"}, "notes_on_the_results": {"notes": ["The remaining notes are on the crystal's structure and ground state.", "Its volume ends 8% smaller than in the measured structure from which it began. The calculation leaves out thermal and zero-point expansion.", "In our tests on crystals of molecules, so narrow a gap in r²SCAN+rVV10 was typically 25 to 40% narrower than HSE06's, which may itself be too narrow."]}, "run_times": {"this_property": ["Our DFT code, r²SCAN+rVV10 single point with Bader charges (70 atoms, 60 k-points): 69 s on 16 vCPUs (Intel Xeon)."]}}